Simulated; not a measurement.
{"material": "amorphous Si₉₃La₇ oxynitride with 63% N", "nominal_atomic_percent": {"La": 2.81, "N": 37.74, "O": 22.17, "Si": 37.29}, "how_its_cells_were_made": "The learned potential PET-MAD-S 1.6 cooled 6 melts of about 100 atoms (starting temperature 3500 to 4200 K) at 76 to 91 K/ps, with its pressure corrected to DFT's, to 45% of their starting temperature, and then to 300 K in a few ps. VASP, in r²SCAN+rVV10 without spin, then relaxed each glass's atoms and volume at 0 K. Springs kept the hot anions from pairing. So fast a quench leaves more disorder than a real glass has, and the composition may really crystallise or unmix.", "cell": "Number 4 of 6. One cell's values scatter about the glass's.", "atoms_in_the_cell": {"La": 3, "N": 37, "O": 21, "Si": 36}, "structure": {"method": "A learned potential's quench, last relaxed in r²SCAN+rVV10 by our DFT code.", "cubic_cell_side_angstrom": 10.598, "positions_angstrom": {"La": [[10.38, 7.65, 8.47], [3.88, 4.17, 7.06], [9.35, 1.2, 1.73]], "N": [[9.16, 10.05, 8.75], [0.84, 8.41, 6.37], [9.68, 0.03, 5.73], [3.12, 4.49, 4.72], [5.26, 3.47, 10.56], [3.45, 8.9, 0.12], [7.19, 7.87, 2.01], [2.92, 1.95, 7.34], [8.77, 8.54, 6.51], [4.92, 0.77, 0.74], [2.57, 10.41, 1.98], [6.02, 8.42, 6.75], [7.29, 0.29, 7.49], [7.44, 4.25, 3.79], [0.68, 10.3, 0.0], [7.14, 2.32, 1.75], [7.32, 5.15, 1.03], [9.65, 6.26, 2.46], [7.24, 6.93, 4.75], [1.05, 4.3, 3.28], [4.44, 10.24, 8.52], [4.95, 0.23, 5.92], [6.29, 9.19, 9.77], [0.86, 8.11, 1.57], [4.82, 6.25, 0.42], [3.6, 4.22, 1.89], [6.12, 4.83, 6.21], [9.29, 2.23, 3.99], [2.06, 6.85, 9.91], [8.22, 3.83, 8.26], [3.0, 1.88, 3.19], [0.8, 5.23, 0.69], [0.14, 5.34, 8.47], [5.35, 6.13, 3.34], [2.81, 4.29, 9.42], [7.15, 1.54, 9.77], [1.43, 7.0, 4.17]], "O": [[5.56, 8.94, 4.02], [0.91, 5.12, 6.06], [5.37, 2.11, 7.47], [4.43, 7.45, 8.63], [8.47, 7.44, 0.0], [3.63, 8.19, 5.73], [7.93, 6.4, 7.43], [6.13, 5.32, 8.88], [9.15, 4.19, 5.94], [2.26, 9.8, 4.53], [0.43, 0.53, 3.36], [2.77, 2.19, 0.47], [9.35, 3.69, 1.74], [0.3, 2.9, 7.44], [2.93, 6.75, 1.99], [9.92, 8.63, 3.91], [7.21, 2.18, 5.55], [8.07, 10.11, 0.51], [1.15, 1.63, 5.43], [0.8, 0.48, 7.96], [9.78, 1.86, 9.71]], "Si": [[1.64, 6.7, 0.99], [2.75, 3.62, 3.29], [8.25, 6.55, 1.45], [4.25, 5.8, 2.04], [10.4, 4.4, 7.06], [4.97, 9.14, 5.53], [7.44, 7.51, 6.32], [8.72, 10.18, 7.05], [1.33, 1.73, 7.06], [0.17, 7.52, 3.06], [10.33, 1.22, 4.72], [10.54, 4.77, 2.08], [3.53, 3.62, 0.2], [10.53, 0.36, 9.32], [6.33, 1.23, 6.46], [7.68, 3.84, 2.14], [3.42, 1.22, 1.6], [4.6, 10.08, 10.25], [8.37, 2.53, 9.15], [5.33, 8.74, 8.25], [6.3, 7.59, 3.47], [7.12, 4.96, 7.61], [1.82, 9.43, 0.85], [7.42, 8.64, 0.51], [5.96, 5.06, 10.48], [2.07, 8.31, 5.22], [6.42, 5.37, 4.61], [8.3, 3.23, 4.89], [2.08, 0.41, 3.48], [7.54, 10.54, 9.3], [6.1, 2.05, 0.47], [10.09, 8.95, 5.51], [1.39, 5.17, 9.61], [4.17, 0.9, 7.37], [3.72, 7.29, 10.09], [1.6, 5.3, 4.6]]}}, "density": {"method": "The volume that VASP's r²SCAN+rVV10 gave after the learned potential's quench.", "known_error": "It was 4% from the measured density (root mean square) in 45 oxide glasses and dense films.", "g_per_cm3": 3.18}, "thermal_conductivity": {"method": "Calculated by the harmonic theory of Allen and Feldman, in r²SCAN+rVV10 without spin, by our plane-wave PAW DFT code. That relaxed the cell's atoms again at its volume, to 0.003 eV/Å, and found its force constants by perturbation theory, at 500 eV and Γ. They were interpolated to 4×4×4 wavevectors, with the long-ranged forces of the Born charges. A mode's diffusivity sums its couplings to the others by the heat flux, and we gave that sum's delta function a Gaussian's standard deviation of 1.7 meV, which is four spacings of the lower half of the modes. The modes have Bose–Einstein statistics, and the structure is frozen at every temperature. Anharmonicity, the long free paths of sound waves, any electrons' heat and a film's interfaces are left out.", "known_error": "It usually reads low, and it failed its check on films. For about 55 bulk oxide glasses at room temperature, it gave a median 0.8 of the measured value, and 0.65 to 1.1 for eight in ten. About a quarter of those were measured as diffusivities, which we multiplied by our own heat capacities. For 19 oxide and nitride films the median was 0.8 too, but that range was 0.5 to 1.6, and it predicted the changes between one laboratory's films no better than assuming none. In–Zn and In–Ga–Zn oxides read 0.45 to 0.75, and no oxide of Hf or Zr could be checked. Other temperatures are nearly unchecked, and the cold values can be much lower still, as Si₃N₄'s was at 100 K.", "at_300_k_w_per_m_k": 1.08, "along_x_y_and_z_at_300_k_w_per_m_k": [1.05, 1.08, 1.13], "by_temperature_w_per_m_k": {"100 K": 0.418, "150 K": 0.658, "200 K": 0.841, "250 K": 0.979, "300 K": 1.08, "400 K": 1.23, "500 K": 1.32, "600 K": 1.37}}, "dielectric_response": {"method": "Perturbation theory in r²SCAN+rVV10 by our DFT code, on a shifted 2×2×2 mesh, with the ions' part from the harmonic modes at Γ. One soft mode can dominate that part in a cell.", "known_error": "These weren't themselves checked against measurements. In 356 oxide cells both constants were a median 2% above those of a method in VASP, whose static constant erred by about 25% against measured oxides. That one was 1.6 to 1.8 times too high for five of nine films with much La or Zr, and only 0.4 to 0.6 of the four highest measured constants, those of Nb₂O₅, SrTa₂O₆, LaLuO₃ and a bismuth borate.", "electronic_dielectric_constant": 3.55, "static_dielectric_constant": 8.42, "mean_born_charges_e": {"La": 4.02, "N": -2.34, "O": -1.98, "Si": 3.22}}, "run_times": ["r²SCAN+rVV10 relaxation, perturbation theory with a field and Allen–Feldman sums in our DFT code (97 atoms): 443 s on 16 vCPUs (AMD EPYC)."]}